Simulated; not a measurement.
{"formula": "BaRuO3", "space_group": "P3m1", "property": "refractive index and optical absorption", "method": {"name": "r²SCAN by independent particles, moved to HSE06's gap, without excitons, local fields, phonons or spin–orbit coupling", "program": "dft", "known_error": "We have no test on magnets, and in our tests on 54 other crystals with direct gaps over 1.2 eV, it missed the refractive index measured below the gap by 3% on average."}, "notes": ["The onsets share the error of HSE06's gap. In our one test on a magnet of a 4d or 5d metal HSE06's gap was about 2 eV wider than the measured one, and in 44 magnetic insulators of 3d metals it missed by 0.7 eV on average.", "The remaining notes are on the crystal's structure and ground state.", "r²SCAN can choose the wrong magnetic order, or give one to a crystal that really has none."], "caution": "Some of these results are doubtful; see the notes after them.", "structure": {"cell": {"a": 5.76, "c": 5.094}, "sites": [["Ba", "1a", 0, 0, 0], ["Ba", "1b", "1/3", "2/3", 0.4937], ["Ru", "1c", "2/3", "1/3", 0.1703], ["Ru", "1c", "2/3", "1/3", 0.6968], ["O", "3d", 0.5068, 0.4932, 0.9312], ["O", "3d", 0.8151, 0.1849, 0.4317]], "relaxed_in": "r²SCAN", "starting_structure": "a calculated one from the Alexandria database"}, "values": {"refractive_index_at_long_wavelengths": 2.7, "electronic_permittivity": 7.69, "refractive_index_at_589_nm": 1.68, "refractive_index_at_589_nm_by_polarisation": {"across c": 2.07, "along c": 0.91}, "birefringence_at_long_wavelengths": 1.41, "birefringence_at_589_nm": 1.229, "abbe_number": null, "onset_of_direct_absorption_at_1_per_μm_eV": 1.68, "onset_above_band_gap_eV": 0.21, "onset_of_direct_absorption_at_10_per_μm_eV": 1.75, "direct_absorption_at_589_nm_per_μm": 36, "efficiency_of_an_ideal_solar_cell_0.5_μm_thick_by_direct_absorption_percent": 22.6}, "ground_state": {"method": "r²SCAN", "program": "dft", "energy_above_hull_meV_per_atom": 27, "magnetic_order": "antiferromagnetic", "kind_of_order_is_decided_in_this_method": false}, "notes_on_the_results": {"notes": ["Every transition is moved up by 1.19 eV, which makes the least direct gap 1.68 eV, as in HSE06. The band gap in HSE06 is 1.47 eV, and without phonons nothing is absorbed between the two.", "The transition across r²SCAN's least direct gap is weak: its Kane energy 2|p|²/m is 0.02 eV, as a mean over polarisations (0.03 across c and 0.00 along c). No transition at that point up to 3.0 eV higher has a mean Kane energy of 1 eV. But absorption is strong just above that gap, so the transition across the least direct gap doesn't describe the edge.", "The polarisations' onsets lie close together: their spread, from where one reaches 1 per μm to where all do, is 0.02 eV.", "Up to 9 eV, the mean ε₂, smoothed, has peaks of 21 at 1.9 eV, 5.6 at 3.2 eV, 4.0 at 4.7 eV and 12 at 7.2 eV.", "Light of 589 nm lies above the direct gap, so the index there is the real part of a complex one, which we haven't tested and which can change fast with the wavelength. The mean index doesn't rise from 656 nm to 486, where it is 3.83 and 1.72, so it has no Abbe number.", "The mean indices, the absorption, its onsets and the efficiency are from n and k averaged over the three principal polarisations, whose permittivities are the eigenvalues of the complex tensor. The electronic permittivity is the mean of those eigenvalues in the static limit, and so needn't be the mean index squared. At 589 nm the three polarisations have indices of 0.91, 2.00 and 2.14, and coefficients 4πk/λ of 92, 9.9 and 5.7 per μm. The calculated state has less symmetry than the space group, so the principal polarisations aren't those that the space group singles out, and this spectrum is that of one domain. A figure across c is from ε averaged over that plane. Where the polarisations differ much, a real film or powder can be far from their mean, depending on its grains' size and orientation. For the first polarisation, ε₁ is negative, and a flat face would reflect 84% of the light, so the coefficient says how fast light dies away inside the crystal, and not how much of a beam is absorbed. Strong transitions at lower photon energies push at least one polarisation's ε₁ near or below zero there. Local fields and those transitions' lifetimes would move and weaken that resonance, so the values at this wavelength are only rough.", "Sunlight (AM1.5G) offers 29.9 mA/cm² above the band gap of 1.47 eV, of which a film 500 nm thick on a mirror, with no reflection at its front, absorbs 21.0 by direct transitions. With only the radiative loss of a perfect absorber with that gap, a film's efficiency would be 22.6%. That is as uncertain as the absorption near the edge.", "The shift exceeds the gap that it corrects, so the strength of the absorption near the edge is uncertain. Where that absorption is strong, the index is uncertain too, even at long wavelengths. In a magnet one shift for all transitions is crude, and those within an ion's own shell, which colour many such crystals, are missing.", "The order of its spins splits polarisations that the given structure makes alike, so the spread of the onsets is unsure, and the birefringence may owe something to that order.", "HSE06 can hold up moments and open a false gap in a compound of a 4d or 5d metal that is really a metal, as many ruthenates and molybdates are.", "The remaining notes are on the crystal's structure and ground state.", "The crystal lies 27 meV per atom above another structure of this formula, one from the Materials Project in space group P6_3/mmc.", "The magnetic order is undecided, since the states that were compared may fill their orbitals differently.", "Without a U, the gap in r²SCAN of a compound with moments on an open d shell can be several times too narrow.", "The ground state leaves out spin–orbit coupling, which is strong on Ru, and can change or remove the moments, and with them the order and any gap."]}, "run_times": {"this_property": ["HSE06 single point with band energies (20 atoms, 30 k-points, bands at 5 k-points, spin-polarised): 1.7 min on 16 vCPUs (AMD EPYC).", "r²SCAN single point with independent-particle optics, 2 runs (20 atoms, 144 k-points, spin-polarised): 1.8 min (1 k-point for the optics, 64 empty bands) and 34 min (102 empty bands) on 16 vCPUs (AMD EPYC).", "Together these used 9.9 vCPU-hours."]}}